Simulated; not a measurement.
{"title": "HBr splitting its H–Br bond, from starts over AlBr and N, on bare AlN(10-10) (after 1 HBr)", "sort": "a cation's further halogenation", "process": "chemical etching, by neutral molecules or atoms in a vacuum, with no ions, light or solvent", "equation": "*AlBr + HBr(g) → *AlBr–Br + H (on 1 N), where Br99 is shared with Al90", "notation": "A star marks an atom that is bound to the rest of the solid, a dot a dangling bond, and (g) one molecule or atom in the gas. A cation is written with every halogen that touches it, shared ones included, and without its other anions, so that isn't its valence.", "surface": "bare AlN(10-10). The surface had already been through *Al + *N + HBr(g) → *Al–Br + *N–H. Each earlier step gave the lowest such product that a search found, whatever its barrier.", "molecules": ["HBr, hydrogen bromide"], "series": [{"series": "A molecule parts over two of the surface's atoms (the etchant: HBr; the proton's relay: none; the earlier steps: 1 × HBr on one cation; the atoms to which its halves are drawn: a cation and N)", "what_changes": "the surface and its site", "here": "bare AlN(10-10); Al and N"}, {"series": "A molecule parts over two of the surface's atoms (the etchant: HBr; the proton's relay: none; the surface: bare AlN(10-10); the atoms to which its halves are drawn: Al and N; the earlier steps' gas: HBr)", "what_changes": "the number of earlier steps on that atom", "here": "1"}, {"series": "A molecule parts over two of the surface's atoms (the etchant: HX; the proton's relay: none; the surface: bare AlN(10-10); the earlier steps: 1 × HX on one Al; the atoms to which its halves are drawn: Al and N)", "what_changes": "the halogen X", "here": "Br"}], "method": {"slab": "The slab was cut from the bulk crystal, with 4 bilayers and a bare, relaxed back. The lowest 2 are held. For this record DFT relaxed all but the 48 held atoms of the slab's 98 (Al₄₈N₄₈HBr), in a periodic cell of 10.56 by 9.95 Å at 118° (0.93 nm²) that is 25 Å high. The cell's sides and the held atoms' places were set beforehand, with our DFT code, another plane-wave PAW code.", "dft": "Plane-wave PAW DFT in VASP 6.6.1, with a cutoff of 500 eV, the Γ point alone, Gaussian smearing of 0.01 eV and a dipole correction. Each gas is one molecule in a box, at the same cutoff. The PAW datasets are VASP's Al, Br_GW, H_GW and N_GW_new, whose projectors are applied in real space on slabs. Structures were converged on r²SCAN+rVV10's own forces, to 0.03 eV/Å unless a doubt says otherwise, by our optimiser, in which a learned potential only chooses the next point. Each energy is then a single point from a fresh start, with its total moment held at a whole number. Where a closed shell on a slab had orbitals that polarise easily, or a narrow gap, a start with opposed moments was tried too, and a triplet if that won, if the gap was narrow or, in r²SCAN+rVV10, if one atom had filled and empty levels close together. A molecule with a small gap was tried at other total moments. Other methods began from r²SCAN+rVV10's moments, and on a slab kept an open shell's total. The lowest state is given, and that search can miss a lower one. The values in HSE06-D3(BJ), rev-vdW-DF2 and RPBE are such single points on r²SCAN+rVV10's structures, and not those methods' own minima or saddles. RPBE has no dispersion term, so can put a state that dispersion binds, as it does a large adsorbed molecule, far too high. Short launches in RPBE start each run, seed its spins, and print the charges of r²SCAN+rVV10's orbitals, which they then hold still. Their energies and forces, of which VASP can warn, aren't used. HSE06's exact exchange is on VASP's coarser grid (PRECFOCK = Fast), which by an estimate puts about 1% of such cases off by 0.02 to 0.05 eV, or over 10% of a small value.", "search": "Paths were searched with the potential PET-MAD (PET-MAD-S 1.6, learned from r²SCAN without spin), with D3(BJ) added. From 5 choices of reacting atoms it relaxed 97 poses with the bonds half made, tried to climb from 7 of them to saddles, and drove the bonds from 26 other starts, and found 4 paths, repeats included. The choices were of these sorts: over two bonded atoms; over two atoms that aren't bonded. One of the lowest paths was then tried in DFT. Each saddle has a negative curvature in DFT, and was followed down on both sides. A lower path, or another reaction altogether, may exist. Any barrier between the gas and the path's start wasn't searched for in DFT. Beside those counts, a second search from 25 new starts, with another learned potential, offered DFT no further path.", "zero_point_terms": "They are harmonic, from the vibrations of 12 atoms at and around the reacting bonds, with all the others held. DFT's are from central differences of 0.03 Å, which soften the turning of an X–H, so that a free H₂'s or HF's reads up to about 200i cm⁻¹. "}, "known_errors": ["This sort of step hasn't been checked against measurements. Where 17 saddles from the same search were set against experiments, mostly for small molecules on silicon and metals, r²SCAN+rVV10's energy from the gas was off by 0.38 eV on average (70% of their mean size), and too low in 16. These checks, and any counts of repeated searches, are from calculations in our DFT code, another code. The quickest 26 of 28 steps that were searched afresh in both codes had the same sort of outcome, though in one a search found only a part of the path. Their r²SCAN+rVV10 barriers and other energies differed by a mean 0.018 eV (under 2%), and by at most 0.05 eV but for two reaction energies (0.13 and 0.28 eV), whose searches probably found different products. The other 2 weren't compared.", "In a random 44 steps with a whole barrier, a harder search from another seed moved that by a mean 0.04 eV (3%), and lowered no highest saddle by over 0.05 eV, but in two it found only a barrier 0.3 or 0.5 eV (5 or 48%) higher. Of eight with a partial or stray path, it lowered one by 1.05 eV (75% of those barriers' mean). Of 11 with no barrier, it gave a saddle in one. ", "Energies are electronic ones, extrapolated to no smearing, with no zero-point, thermal or entropy terms and no spin–orbit coupling. They hold for this slab and coverage, and the slab's size wasn't varied for this case.", "A surface that earlier steps prepared may not be in its lowest form. "], "doubts": ["Some of these results are doubtful; see the notes after them."], "reacting_bonds": {"mechanism_searched": "The molecule's Br goes to Al. Its H is drawn towards N, but may end elsewhere.", "site_and_mechanism": "over two atoms that aren't bonded", "bonds_to_form": ["Al85–Br99"], "bonds_to_break": ["Br99–H100"], "pairs_that_the_search_drew_together": ["N96–H100"]}, "outcome": "Two saddles were found on the path. The reacting atom loses a halogen on the way, so the path doesn't end in the named product. On its path the gas has already split at other atoms by intermediate 2, at -3.28 eV in r²SCAN+rVV10, and the way on to the named cation is uphill.", "values": [{"quantity": "barrier, on a path to another product", "definition": "The energy of saddle 2 less that of intermediate 2. It's the path's largest rise from a minimum to a later saddle.", "eV": {"r²SCAN+rVV10": 0.23, "HSE06-D3(BJ)": 0.24, "rev-vdW-DF2": 0.19, "RPBE": 0.22}, "agreement": "The slab's 3 methods with dispersion span 0.05 eV, or 22% of r²SCAN+rVV10's value.", "zero_point_term_to_add_eV": {"r²SCAN+rVV10": -0.01}}, {"quantity": "saddle's energy from the gas, on a path to another product", "definition": "The energy of saddle 1 less that of the reactants apart. It's negative where the saddle lies below the gas's level.", "eV": {"r²SCAN+rVV10": -0.75, "HSE06-D3(BJ)": -0.83, "rev-vdW-DF2": -0.7, "RPBE": -0.21}, "agreement": "The slab's 3 methods with dispersion agree on the sign, and span 0.13 eV, or 17% of r²SCAN+rVV10's value. RPBE, without dispersion, has the same sign as r²SCAN+rVV10.", "zero_point_term_to_add_eV": {"r²SCAN+rVV10": 0.02}}, {"quantity": "reverse barrier, on a path to another product", "definition": "The energy of saddle 1 less that of intermediate 2. It's the largest such rise on the way back from the path's end.", "eV": {"r²SCAN+rVV10": 2.53, "HSE06-D3(BJ)": 2.58, "rev-vdW-DF2": 2.4, "RPBE": 2.39}, "agreement": "The slab's 3 methods with dispersion span 0.18 eV, or 7% of r²SCAN+rVV10's value.", "zero_point_term_to_add_eV": {"r²SCAN+rVV10": -0.14}}, {"quantity": "adsorption energy", "definition": "The energy of the adsorbed complex less that of the reactants apart. It's negative where the gas binds, before it reacts. Only places near the reacting sites were searched.", "eV": {"r²SCAN+rVV10": -0.93, "HSE06-D3(BJ)": -0.99, "rev-vdW-DF2": -0.88, "RPBE": -0.37}, "agreement": "The slab's 3 methods with dispersion agree on the sign, and span 0.11 eV, or 12% of r²SCAN+rVV10's value. RPBE, without dispersion, has the same sign as r²SCAN+rVV10.", "zero_point_term_to_add_eV": {"r²SCAN+rVV10": 0.01}}, {"quantity": "reaction energy, with further reactions", "definition": "The energy of the path's end less that of the reactants apart. It's negative where the step releases energy. The product is the minimum in which this path ends, and may not be the lowest. It isn't that of the equation as written, since other bonds have changed too (in the path's end, Al85–Br97 parted).", "eV": {"r²SCAN+rVV10": -3.08, "HSE06-D3(BJ)": -3.2, "rev-vdW-DF2": -2.91, "RPBE": -2.42}, "agreement": "The slab's 3 methods with dispersion agree on the sign, and span 0.29 eV, or 9% of r²SCAN+rVV10's value. RPBE, without dispersion, has the same sign as r²SCAN+rVV10.", "zero_point_term_to_add_eV": {"r²SCAN+rVV10": 0.15}}], "notes": ["Where two minima follow each other on the path, the saddle between them wasn't located. They can differ in conformation or in bonding."], "states": {"about": "All of these are r²SCAN+rVV10's, unless a key names another method. An atom's number is its place in the cell, and a bonded neighbour is any atom within about 1.3 times the sum of the covalent radii, which at a saddle can be a mere contact. Energies count from the surface before the step, with any arriving gas far away. An imaginary wavenumber is from DFT's curvature along a direction that the optimiser's model gave, so its size is roughly a lower limit. Stiff vibrations are the harmonic ones above 1300 cm⁻¹, of the atoms around the reacting bonds alone. A slab's gap and edges are those of the whole thin slab at its k-points, surface states and underside included, so they aren't the material's own. Where a molecule has no bound empty level, its LUMO is a state of its box. The dipole is the whole cell's, and is positive where its positive end is on top. Bader's charges are from VASP's smooth valence density, in basins that critic2 found, and in tests lay up to 0.23 e from those of our DFT code (about 6% of Si's, and 10% of H's). ", "in_order": [{"state": "the surface before the step", "is": "a minimum", "stiff_vibrations_per_cm": [3413], "bonded_neighbours_Å": {"Al85": "N79 1.88, N81 1.88, N91 1.91, Br97 2.30", "N96": "Al90 1.77, Al74 1.81, Al77 1.83"}, "bader_charges_e": {"Al85": 2.39, "N96": -2.33}, "gap_eV": {"r²SCAN+rVV10": 2.97, "HSE06-D3(BJ)": 3.73}, "band_edges_from_the_vacuum_eV": {"r²SCAN+rVV10": {"highest_filled": -6.24, "lowest_empty": -3.27}, "HSE06-D3(BJ)": {"highest_filled": -6.75, "lowest_empty": -3.02}}, "dipole_e_Å": -0.31}, {"state": "the arriving gas", "is": "a molecule of HBr", "lengths_Å": {"Br99–H100": 1.42}, "stiff_vibrations_per_cm": [2650], "bonded_neighbours_Å": {"Br99": "H100 1.42", "H100": "Br99 1.42"}, "bader_charges_e": {"Br99": -0.13, "H100": 0.13}, "homo_lumo_gap_eV": {"r²SCAN+rVV10": 6.77, "HSE06-D3(BJ)": 7.31}}, {"state": "the adsorbed complex", "is": "a minimum off the path, the lowest that was found with the gas whole, which may lie at another site", "energy_eV": -0.93, "lengths_Å": {"Br99–H100": 1.57, "Br99–Al87": 2.53, "H100–Br97": 1.87}, "stiff_vibrations_per_cm": [1340, 3428], "bonded_neighbours_Å": {"Al87": "N93 1.79, N83 1.87, N81 1.88, Br99 2.53", "Br97": "H100 1.87, Al85 2.41", "Br99": "H100 1.57, Al87 2.53", "H100": "Br99 1.57, Br97 1.87"}, "bader_charges_e": {"Al87": 2.38, "Br97": -0.65, "Br99": -0.45, "H100": 0.27, "sum over the atoms from the gas": -0.17}, "gap_eV": {"r²SCAN+rVV10": 2.97, "HSE06-D3(BJ)": 3.74}, "dipole_e_Å": -0.04, "other_bonds_since_the_reactants": "Al87–Br99 and Br97–H100 formed"}, {"state": "the path's start", "is": "a minimum", "energy_eV": -0.79, "lengths_Å": {"Al85–Br99": 4.12, "Br99–H100": 1.44, "N96–H100": 3.43}, "other_bonds_since_the_reactants": "Al90–Br99 formed"}, {"state": "saddle 1", "is": "a saddle", "energy_eV": -0.75, "lengths_Å": {"Al85–Br99": 4.28, "Br99–H100": 1.45, "N96–H100": 2.52}, "angles_deg": {"H100–Br99–Al85": 83}, "stiff_vibrations_per_cm": [2419, 3417], "bonded_neighbours_Å": {"Al85": "N81 1.87, N79 1.88, N91 1.91, Br97 2.32", "N96": "Al90 1.80, Al74 1.81, Al77 1.83", "Br99": "H100 1.45, Al90 2.60", "H100": "Br99 1.45"}, "bader_charges_e": {"Al85": 2.39, "N96": -2.33, "Br99": -0.23, "H100": 0.21, "sum over the atoms from the gas": -0.01}, "gap_eV": {"r²SCAN+rVV10": 3.05, "HSE06-D3(BJ)": 3.8}, "dipole_e_Å": -0.03, "other_bonds_since_the_reactants": "Al90–Br99 formed"}, {"state": "intermediate 1", "is": "a minimum", "energy_eV": -3.26, "lengths_Å": {"Al85–Br99": 4.22, "Br99–H100": 2.9, "N96–H100": 1.02}, "other_bonds_since_the_reactants": "Al90–Br99 formed"}, {"state": "intermediate 2", "is": "a minimum", "energy_eV": -3.28, "lengths_Å": {"Al85–Br99": 3.93, "Br99–H100": 2.87, "N96–H100": 1.02}, "stiff_vibrations_per_cm": [3415, 3423], "bonded_neighbours_Å": {"Al85": "N81 1.85, N79 1.87, N91 1.91, Br97 2.45", "N96": "H100 1.02, Al74 1.87, Al77 1.89, Al90 1.92", "Br99": "Al90 2.30", "H100": "N96 1.02"}, "bader_charges_e": {"Al85": 2.39, "N96": -2.05, "Br99": -0.81, "H100": 0.42, "sum over the atoms from the gas": -0.38}, "gap_eV": {"r²SCAN+rVV10": 2.92, "HSE06-D3(BJ)": 3.69}, "dipole_e_Å": -0.37, "other_bonds_since_the_reactants": "Al87–Br97 and Al90–Br99 formed"}, {"state": "saddle 2", "is": "a saddle", "energy_eV": -3.05, "lengths_Å": {"Al85–Br99": 2.67, "Br99–H100": 3.04, "N96–H100": 1.02}, "angles_deg": {"H100–Br99–Al85": 87}, "stiff_vibrations_per_cm": [3423, 3423], "bonded_neighbours_Å": {"Al85": "N81 1.86, N79 1.86, N91 1.91, Br99 2.67", "N96": "H100 1.02, Al74 1.88, Al90 1.90, Al77 1.91", "Br99": "Al90 2.47, Al85 2.67", "H100": "N96 1.02"}, "bader_charges_e": {"Al85": 2.38, "N96": -2.04, "Br99": -0.8, "H100": 0.42, "sum over the atoms from the gas": -0.38}, "gap_eV": {"r²SCAN+rVV10": 2.68, "HSE06-D3(BJ)": 3.43}, "dipole_e_Å": -0.31, "other_bonds_since_the_reactants": "Al87–Br97 and Al90–Br99 formed, and Al85–Br97 parted"}, {"state": "the path's end", "is": "a minimum", "energy_eV": -3.08, "lengths_Å": {"Al85–Br99": 2.59, "Br99–H100": 3.1, "N96–H100": 1.02}, "stiff_vibrations_per_cm": [3423, 3425], "bonded_neighbours_Å": {"Al85": "N79 1.84, N81 1.85, N91 1.90, Br99 2.59", "N96": "H100 1.02, Al74 1.89, Al90 1.90, Al77 1.92", "Br99": "Al90 2.53, Al85 2.59", "H100": "N96 1.02"}, "bader_charges_e": {"Al85": 2.39, "N96": -2.04, "Br99": -0.8, "H100": 0.42, "sum over the atoms from the gas": -0.37}, "gap_eV": {"r²SCAN+rVV10": 2.63, "HSE06-D3(BJ)": 3.39}, "dipole_e_Å": -0.37, "other_bonds_since_the_reactants": "Al87–Br97 and Al90–Br99 formed, and Al85–Br97 parted"}]}, "structures": {"about": "Positions in Å of the reacting groups and the atoms that hold them, with the vacuum along +z. The minima and saddles are r²SCAN+rVV10's. The slab is periodic in its plane, so two bonded atoms may be printed a cell apart.", "the path's start": "Al74 -4.72 8.73 14.04; Al77 -7.41 7.30 14.10; N79 -3.23 6.08 14.04; N81 -0.51 7.52 13.99; Al85 -2.11 7.30 14.92; Al90 -4.93 5.94 14.77; N91 -3.03 8.97 14.84; N96 -5.77 7.51 14.88; Br97 -1.63 7.17 17.19; Br99 -4.59 4.83 17.10; H100 -5.12 5.93 17.85", "saddle 1": "Al74 -4.72 8.73 14.04; Al77 -7.41 7.30 14.09; N79 -3.23 6.08 14.04; N81 -0.51 7.52 13.99; Al85 -2.11 7.30 14.92; Al90 -4.93 5.93 14.75; N91 -3.03 8.97 14.84; N96 -5.77 7.51 14.88; Br97 -1.67 7.12 17.19; Br99 -5.06 5.25 17.26; H100 -5.73 6.53 17.20", "saddle 2": "Al74 -4.67 8.76 14.01; Al77 -7.48 7.28 14.06; N79 -3.22 6.08 13.92; N81 -0.52 7.52 14.01; Al85 -2.12 7.23 14.90; Al90 -4.78 5.85 14.86; N91 -3.01 8.92 14.89; N96 -5.76 7.48 14.87; Br97 0.09 8.00 17.12; Br99 -3.51 6.21 16.95; H100 -5.90 7.74 15.85", "the path's end": "Al74 -4.68 8.76 14.01; Al77 -7.48 7.28 14.06; N79 -3.23 6.07 13.89; N81 -0.51 7.54 14.08; Al85 -2.17 7.23 14.86; Al90 -4.78 5.85 14.85; N91 -3.02 8.93 14.88; N96 -5.75 7.48 14.88; Br97 0.88 8.31 17.20; Br99 -3.39 6.27 16.92; H100 -5.90 7.74 15.85"}, "notes_on_the_results": {"doubts": ["By the path's end, Al85–Br97 parted too. The search didn't ask for that, and the energies include it.", "One of the potential's lowest adsorbed complexes reacted as DFT relaxed it, by this step or another, so there may be a way with no barrier."]}, "run_times": ["search for the lowest product with the learned potential PET-MAD and D3(BJ), 2 runs (98 to 100 atoms): 250 to 469 s each on 16 vCPUs (AMD EPYC).", "r²SCAN+rVV10 relaxation in VASP, with the learned potential PET-MAD choosing the steps (96 atoms): 227 s on 16 vCPUs (AMD EPYC).", "r²SCAN+rVV10 single point in VASP, after a rough start in RPBE, 14 runs (96 to 100 atoms): 134 to 218 s each on 32 vCPUs (AMD EPYC, Intel Xeon).", "r²SCAN+rVV10 relaxation of a molecule in VASP, with the learned potential PET-MAD choosing the steps (2 atoms): 61 s on 8 vCPUs (AMD EPYC).", "r²SCAN+rVV10 single point of a molecule in VASP, after a rough start in RPBE (2 atoms): 95 s on 8 vCPUs (AMD EPYC).", "r²SCAN+rVV10 relaxation in VASP, with the learned potential PET-MAD choosing the steps, 7 runs (98 to 100 atoms): 151 to 499 s each on 32 vCPUs (AMD EPYC, Intel Xeon).", "relaxations with the learned potential PET-MAD and D3(BJ) (98 atoms): 85 s on 8 vCPUs (Intel Xeon).", "search for the step's paths with the learned potential PET-MAD and D3(BJ) (100 atoms): 4,696 s on 16 vCPUs (AMD EPYC).", "starts for a second search with the learned potential PET-MAD and D3(BJ) (100 atoms): 213 s on 8 vCPUs (AMD EPYC).", "searches for saddles and their ends with a learned potential, and not DFT (100 atoms): 45 s on one shared H100.", "r²SCAN+rVV10 search for saddles and their ends in VASP, with the learned potential PET-MAD choosing the steps, 3 runs (100 atoms): 1,400 to 3,516 s each on 32 vCPUs (AMD EPYC, Intel Xeon).", "rev-vdW-DF2 single point of a molecule in VASP, after a rough start in RPBE (2 atoms): 32 s on 8 vCPUs (AMD EPYC).", "RPBE single point of a molecule in VASP, after a rough start in RPBE (2 atoms): 15 s on 8 vCPUs (AMD EPYC).", "HSE06-D3(BJ) single point of a molecule in VASP, after a rough start in RPBE (2 atoms): 23 s on 8 vCPUs (AMD EPYC).", "rev-vdW-DF2 single point in VASP, after a rough start in RPBE, 6 runs (98 to 100 atoms): 78 to 140 s each on 16 vCPUs (AMD EPYC).", "RPBE single point in VASP, after a rough start in RPBE, 6 runs (98 to 100 atoms): 61 to 91 s each on 16 vCPUs (AMD EPYC, Intel Xeon).", "HSE06-D3(BJ) single point in VASP, after a rough start in RPBE, 6 runs (98 to 100 atoms): 268 to 443 s each on 32 vCPUs (AMD EPYC, Intel Xeon).", "r²SCAN+rVV10 force constants by finite differences in VASP, 6 runs (98 to 100 atoms): 1,787 to 3,240 s each on 32 vCPUs (AMD EPYC).", "r²SCAN+rVV10 force constants by finite differences in VASP (2 atoms): 238 s on 8 vCPUs (AMD EPYC)."]}